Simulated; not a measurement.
{"formula": "Sc3FeC3", "space_group": "Cmcm", "property": "Bader charges", "method": {"name": "r²SCAN, with Bader's analysis of the density", "program": "our DFT code", "known_error": "In our tests on over 100 crystals, our DFT code's and VASP's mean charges of an element differed by 0.01 e in the median, and by about 0.3 e at most, in perchlorates, where our DFT code's match a calculation with all the electrons."}, "notes": ["A Bader charge is not an oxidation state: in a salt it's usually smaller, and in an alloy it also counts how the atoms share the space.", "Our own script averages the atoms' charges, and gives any maximum of the density on a bond between two like atoms of a non-metal or metalloid to those atoms.", "Electrons between the atoms, as in an electride, count as an atom's unless the density has a maximum there.", "The remaining notes are on the crystal's structure and ground state.", "r²SCAN puts the magnetic metals Cr, Fe and Co too low in energy beside many of their compounds, so one that has been made can seem unstable, most of all where that element is among its competing phases.", "r²SCAN can give a metal moments that are too large, or that the real one lacks, and can choose the wrong order."], "structure": {"cell": {"a": 8.09, "b": 9.619, "c": 4.694}, "sites": [["Sc", "4c", 0, 0.1084, 0.25], ["Sc", "8g", 0.2195, 0.3794, 0.25], ["Fe", "4c", 0, 0.693, 0.25], ["C", "4c", 0, 0.8792, 0.25], ["C", "8g", 0.2092, 0.6254, 0.25]], "relaxed_in": "r²SCAN", "starting_structure": "a calculated one from the Alexandria database"}, "values": {"mean_charges_e": {"Sc": 1.68, "Fe": 0.27, "C": -1.77}, "mean_basin_volumes_Å3": {"Sc": 10.2, "Fe": 14.9, "C": 15.3}}, "ground_state": {"method": "r²SCAN", "program": "our DFT code", "energy_above_hull_meV_per_atom": 53, "magnetic_order": "antiferromagnetic"}, "run_times": {"this_property": ["Our DFT code, r²SCAN single point with Bader charges (14 atoms, 512 k-points, spin-polarised): 56 s on 16 vCPUs (AMD EPYC)."]}}